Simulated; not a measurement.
{"formula": "CrMn6P4", "space_group": "P-6m2", "property": "Bader charges", "method": {"name": "r²SCAN, with Bader's analysis of the density", "program": "our DFT code", "known_error": "In our tests on over 100 crystals, our DFT code's and VASP's mean charges of an element differed by 0.01 e in the median, and by about 0.3 e at most, in perchlorates, where our DFT code's match a calculation with all the electrons."}, "notes": ["Sites are numbered by element in the order of the structure's list, and are given only where an element's atoms differ by 0.05 e or more.", "A Bader charge is not an oxidation state: in a salt it's usually smaller, and in an alloy it also counts how the atoms share the space.", "Our own script averages the atoms' charges, and gives any maximum of the density on a bond between two like atoms of a non-metal or metalloid to those atoms.", "Electrons between the atoms, as in an electride, count as an atom's unless the density has a maximum there.", "The remaining notes are on the crystal's structure and ground state.", "r²SCAN puts the magnetic metals Cr, Fe and Co too low in energy beside many of their compounds, so one that has been made can seem unstable, most of all where that element is among its competing phases.", "r²SCAN can give a metal moments that are too large, or that the real one lacks, and can choose the wrong order."], "caution": "The crystal's structure or ground state is in some doubt; see the notes after the results.", "values": {"mean_charges_e": {"Cr": 0.99, "Mn": 0.59, "P": -1.14}, "charges_of_unlike_sites_e": {"Mn1": 0.7, "Mn2": 0.49, "P1": -1.24, "P2": -1.1}, "mean_basin_volumes_Å3": {"Cr": 11.0, "Mn": 10.3, "P": 16.2}}, "structure": {"cell": {"a": 6.961, "c": 3.286}, "sites": [["Cr", "1a", 0, 0, 0], ["Mn", "3j", 0.5342, 0.4658, 0], ["Mn", "3k", 0.2013, 0.7987, 0.5], ["P", "1c", "1/3", "2/3", 0], ["P", "3k", 0.8291, 0.1709, 0.5]], "relaxed_in": "r²SCAN", "starting_structure": "a calculated one from the Alexandria database"}, "ground_state": {"method": "r²SCAN", "program": "our DFT code", "energy_above_hull_meV_per_atom": 45, "magnetic_order": "ferromagnetic", "kind_of_order_is_decided_in_this_method": false}, "repeats": [{"of": "Bader's analysis", "report": ["The program critic2 divided VASP's r²SCAN density of our DFT code's structure among the atoms by Bader's method.", "Bader charges, in e, as each element's mean: Cr +0.96, Mn +0.59 and P −1.13.", "Where an element's atoms differ, their charges by site are: Mn1 +0.69, Mn2 +0.49, P1 −1.24 and P2 −1.09."]}], "notes_on_the_results": {"notes": ["The remaining notes are on the crystal's structure and ground state.", "The magnetic order is undecided, since the lowest states are too close to rank with confidence."]}, "run_times": {"this_property": ["Our DFT code, r²SCAN single point with Bader charges (11 atoms, 720 k-points, spin-polarised): 2.0 min on 4 vCPUs (AMD EPYC)."]}}